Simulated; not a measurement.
{"formula": "MoCr4Ru", "space_group": "F-43m", "property": "orbital make-up of the electronic states", "method": {"name": "r²SCAN, with Löwdin's projections of the states", "program": "our DFT code", "known_error": "In our tests on 61 crystals, our DFT code and VASP agreed within 0.05 eV on a centre and 1 point on a share nine times in ten, but another choice of orbitals often changes a share by 10 to 60% of itself, and typically moves a centre by 0.1 eV, or by 0.3 for an early metal's d and 0.7 for a metal's p."}, "notes": ["Our DFT code projects the states on free atoms' orbitals, made orthogonal by Löwdin's method, and our own script averages over energy, so counts and shares are approximate.", "A shell's centre is the mean energy of the middle 80% of its filled states, over all its element's atoms, and its marks are the means around their 10% and 90% points. Its count includes its share of the bonds, so a formally empty shell has one too.", "Energies are from the Fermi level, and states are counted down to −12 eV, or −17 for Mo 4d and Cr 3d. A shell may have gaps between its marks, so its centre is a mean and needn't be a level. Weight in a distant band can pull a mark far out, and the centre too.", "Densities of states are of both spins, and are converged to about 5%, except beside narrow peaks and in dips. Those at the Fermi level are averaged over about 0.1 eV, so beside a steep edge they take in its tail.", "The rest of the states lies in shells that aren't named, such as most elements' outer s, or in no orbital, as between the atoms. Most metals' empty p shells aren't projected on, so their neighbours' counts and shares take in part of that weight.", "The remaining notes are on the crystal's structure and ground state.", "r²SCAN puts the magnetic metals Cr, Fe and Co too low in energy beside many of their compounds, so one that has been made can seem unstable, most of all where that element is among its competing phases."], "values": {"filled_shells": {"Mo 4d": {"electrons_per_atom": 5.2, "centre_eV": -2.42, "lower_mark_eV": -4.5, "upper_mark_eV": -0.4}, "Cr 3d": {"electrons_per_atom": 5.1, "centre_eV": -2.22, "lower_mark_eV": -4.3, "upper_mark_eV": -0.5}, "Ru 4d": {"electrons_per_atom": 7.2, "centre_eV": -2.73, "lower_mark_eV": -4.5, "upper_mark_eV": -0.4}}, "states_at_the_fermi_level_per_eV_per_atom": 0.97, "mean_states_per_eV_per_atom_in_ranges_from_the_fermi_level": {"−1.5 to 0 eV": 1.1, "−0.3 to 0 eV": 1.19, "0 to 0.3 eV": 1.02, "0 to 1.5 eV": 1.1}, "shares_at_the_fermi_level_percent": {"Cr 3d": 57, "Ru 4d": 20, "Mo 4d": 18, "the rest": 6}, "states_at_the_fermi_level_per_eV_per_atom_of_its_element": {"Mo 4d": 1.03, "Cr 3d": 0.82, "Ru 4d": 1.17}}, "structure": {"cell": {"a": 6.695}, "sites": [["Mo", "4a", 0, 0, 0], ["Cr", "16e", 0.6264, 0.6264, 0.6264], ["Ru", "4c", 0.25, 0.25, 0.25]], "relaxed_in": "r²SCAN", "starting_structure": "a calculated one from the Alexandria database"}, "ground_state": {"method": "r²SCAN", "program": "our DFT code", "energy_above_hull_meV_per_atom": 297, "magnetic_order": "none"}, "notes_on_the_results": {"notes": ["Within 1.5 eV of the Fermi level the density of states, per eV and atom and averaged over about 0.1 eV, is highest (2.46) at +1.35 eV. Within 1.5 eV of the Fermi level it is lowest (0.37) at +0.80 eV."]}, "run_times": {"this_property": ["Our DFT code, r²SCAN single point with density of states (6 atoms, 9×9×9 k-mesh, 17×17×17 k-mesh for the density of states): 19 s on 4 vCPUs (AMD EPYC)."]}}